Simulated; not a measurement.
{"formula": "CaCl2", "space_group": "Pbcn", "property": "electric field gradients and quadrupole couplings", "method": {"name": "r²SCAN+rVV10", "program": "dft", "known_error": "In our tests on 74 crystals, 83 quadrupole couplings of various elements lay typically 10% from the measured ones, and within 25% four times in five, though small ones can be far off."}, "notes": ["The gradients are for atoms at rest. Vzz is the tensor's principal value of largest size. A coupling is the size of eQVzz/h, for the isotope's tabulated quadrupole moment Q (Stone, IAEA, INDC(NDS)-0833, 2021).", "The remaining notes are on the crystal's structure and ground state.", "A real form can lie above another if it is made at high pressure or temperature. DFT can also misrank two forms, as r²SCAN puts rutile above anatase, and hcp Co above bcc.", "The gap of a halide in r²SCAN+rVV10 is typically 25 to 35% too narrow, by our tests."], "caution": "The crystal's structure or ground state is in some doubt; see the notes after the results.", "structure": {"cell": {"a": 6.232, "b": 7.613, "c": 6.883}, "sites": [["Ca", "4c", 0, 0.1523, 0.25], ["Cl", "8d", 0.2408, 0.107, 0.5772]], "relaxed_in": "r²SCAN+rVV10", "starting_structure": "a calculated one from the Materials Project"}, "values": {"sites": {"Ca": {"Vzz_1e21_V_per_m2": -0.36, "asymmetry": 0.22, "isotope": "43Ca", "quadrupole_coupling_size_MHz": 0.352, "highest_NQR_line_MHz": 0.075}, "Cl": {"Vzz_1e21_V_per_m2": -4.31, "asymmetry": 0.5, "Vzz_axis": "at 82° to its shortest bond (to Ca)", "isotope": "35Cl", "quadrupole_coupling_size_MHz": 8.52, "highest_NQR_line_MHz": 4.44}}}, "ground_state": {"method": "r²SCAN+rVV10", "program": "dft", "energy_above_hull_meV_per_atom": 8, "magnetic_order": "none"}, "notes_on_the_results": {"notes": ["By Löwdin's projections, Cl's p orbital along the axis of Vzz holds 1.90 electrons, and the two across it 1.83 each on average. These counts move charge from anions to cations, so they compare only between sites with like neighbours, and to about 0.03 electron. In our tests an imbalance of under 0.2 electron followed the gradient poorly.", "The remaining notes are on the crystal's structure and ground state.", "The crystal lies 8 meV per atom above another structure of this formula, one built by analogy in space group Pbca."]}, "run_times": {"this_property": ["r²SCAN+rVV10 single point with electric field gradients (12 atoms, 120 k-points): 18 s on 4 vCPUs (AMD EPYC).", "r²SCAN+rVV10 single point (12 atoms, 120 k-points): 24 s on 4 vCPUs (AMD EPYC).", "Together these used 2.8 vCPU-minutes."]}}